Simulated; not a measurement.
{"formula": "C30H34O8", "space_group": "C2", "property": "electric field gradients and quadrupole couplings", "method": {"name": "r²SCAN+rVV10", "program": "dft", "known_error": "In our tests on 74 crystals, 83 quadrupole couplings of various elements lay typically 10% from the measured ones, and within 25% four times in five, though small ones can be far off."}, "notes": ["The gradients are for atoms at rest. Vzz is the tensor's principal value of largest size. A coupling is the size of eQVzz/h, for the isotope's tabulated quadrupole moment Q (Stone, IAEA, INDC(NDS)-0833, 2021). A site's number counts its element's sites in the structure's order.", "Our tests had no ²H. Where water or a CH₃, NH₃ or NH₄ group turns, a measured coupling is an average, and can be far smaller.", "The remaining notes are on the crystal's structure and ground state.", "In a crystal of molecules, the gap in r²SCAN+rVV10 was typically 35 to 45% narrower than by G₀W₀ in our tests."], "caution": "Some of these results are doubtful; see the notes after them.", "structure": {"cell": {"a": 15.14, "b": 5.949, "c": 14.558, "beta": 112.75}, "sites": [["C", "4c", 0.0317, 0, 0.0552], ["C", "4c", 0.0336, 0.474, 0.787], ["C", "4c", 0.0442, 0.8776, 0.747], ["C", "4c", 0.0616, 0.6386, 0.7226], ["C", "4c", 0.0689, 0.5207, 0.2238], ["C", "4c", 0.0796, 0.7652, 0.2004], ["C", "4c", 0.1168, 0.2603, 0.4809], ["C", "4c", 0.1315, 0.0829, 0.5475], ["C", "4c", 0.138, 0.0349, 0.079], ["C", "4c", 0.1678, 0.4593, 0.5123], ["C", "4c", 0.1845, 0.8312, 0.217], ["C", "4c", 0.1876, 0.8255, 0.0605], ["C", "4c", 0.1961, 0.1051, 0.6454], ["C", "4c", 0.2325, 0.482, 0.6103], ["C", "4c", 0.2461, 0.3058, 0.6773], ["H", "4c", 0.0084, 0.1401, 0.0898], ["H", "4c", 0.0194, 0.6048, 0.6436], ["H", "4c", 0.0403, 0.301, 0.7661], ["H", "4c", 0.0534, 0.9968, 0.6947], ["H", "4c", 0.0667, 0.2411, 0.4044], ["H", "4c", 0.0822, 0.4934, 0.8651], ["H", "4c", 0.0914, 0.4147, 0.1758], ["H", "4c", 0.0949, 0.9231, 0.8221], ["H", "4c", 0.0929, 0.9262, 0.5229], ["H", "4c", 0.118, 0.488, 0.3004], ["H", "4c", 0.137, 0.6198, 0.7345], ["H", "4c", 0.1404, 0.726, -0.0021], ["H", "4c", 0.1512, 0.1886, 0.0453], ["H", "4c", 0.1584, 0.5977, 0.4609], ["H", "4c", 0.2083, -0.0326, 0.6977], ["H", "4c", 0.2273, 0.1362, 0.3652], ["H", "4c", 0.2532, 0.8706, 0.0501], ["O", "4c", 0.02, 0.7922, 0.0975], ["O", "4c", 0.052, 0.9131, 0.2598], ["O", "4c", 0.1844, 0.0563, 0.1851], ["O", "4c", 0.2129, 0.6997, 0.1512]], "relaxed_in": "r²SCAN+rVV10", "starting_structure": "a measured one from the Crystallography Open Database"}, "values": {"sites": {"C1": {"Vzz_1e21_V_per_m2": 3.41, "asymmetry": 0.15}, "C2": {"Vzz_1e21_V_per_m2": -0.61, "asymmetry": 0.44}, "C3": {"Vzz_1e21_V_per_m2": 4.09, "asymmetry": 0.13}, "C4": {"Vzz_1e21_V_per_m2": -0.59, "asymmetry": 0.29}, "C5": {"Vzz_1e21_V_per_m2": -0.7, "asymmetry": 0.95}, "C6": {"Vzz_1e21_V_per_m2": -3.57, "asymmetry": 0.89}, "C7": {"Vzz_1e21_V_per_m2": 3.0, "asymmetry": 0.14}, "C8": {"Vzz_1e21_V_per_m2": 2.83, "asymmetry": 0.18}, "C9": {"Vzz_1e21_V_per_m2": 3.61, "asymmetry": 0.14}, "C10": {"Vzz_1e21_V_per_m2": 2.95, "asymmetry": 0.13}, "C11": {"Vzz_1e21_V_per_m2": 3.43, "asymmetry": 0.96}, "C12": {"Vzz_1e21_V_per_m2": 4.0, "asymmetry": 0.29}, "C13": {"Vzz_1e21_V_per_m2": 2.87, "asymmetry": 0.12}, "C14": {"Vzz_1e21_V_per_m2": 3.04, "asymmetry": 0.11}, "C15": {"Vzz_1e21_V_per_m2": 2.22, "asymmetry": 0.7}, "H1": {"Vzz_1e21_V_per_m2": 2.55, "asymmetry": 0.03, "isotope": "2H", "quadrupole_coupling_size_MHz": 0.176, "highest_NQR_line_MHz": 0.133}, "H2": {"Vzz_1e21_V_per_m2": 2.71, "asymmetry": 0.03, "isotope": "2H", "quadrupole_coupling_size_MHz": 0.188, "highest_NQR_line_MHz": 0.142}, "H3": {"Vzz_1e21_V_per_m2": 2.83, "asymmetry": 0.01, "isotope": "2H", "quadrupole_coupling_size_MHz": 0.195, "highest_NQR_line_MHz": 0.147}, "H4": {"Vzz_1e21_V_per_m2": 2.73, "asymmetry": 0.07, "isotope": "2H", "quadrupole_coupling_size_MHz": 0.188, "highest_NQR_line_MHz": 0.145}, "H5": {"Vzz_1e21_V_per_m2": 2.9, "asymmetry": 0.07, "isotope": "2H", "quadrupole_coupling_size_MHz": 0.2, "highest_NQR_line_MHz": 0.154}, "H6": {"Vzz_1e21_V_per_m2": 2.76, "asymmetry": 0.02, "isotope": "2H", "quadrupole_coupling_size_MHz": 0.191, "highest_NQR_line_MHz": 0.144}, "H7": {"Vzz_1e21_V_per_m2": 2.82, "asymmetry": 0.03, "isotope": "2H", "quadrupole_coupling_size_MHz": 0.195, "highest_NQR_line_MHz": 0.147}, "H8": {"Vzz_1e21_V_per_m2": 2.64, "asymmetry": 0.07, "isotope": "2H", "quadrupole_coupling_size_MHz": 0.182, "highest_NQR_line_MHz": 0.14}, "H9": {"Vzz_1e21_V_per_m2": 2.89, "asymmetry": 0.06, "isotope": "2H", "quadrupole_coupling_size_MHz": 0.2, "highest_NQR_line_MHz": 0.153}, "H10": {"Vzz_1e21_V_per_m2": 2.75, "asymmetry": 0.03, "isotope": "2H", "quadrupole_coupling_size_MHz": 0.19, "highest_NQR_line_MHz": 0.144}, "H11": {"Vzz_1e21_V_per_m2": 2.71, "asymmetry": 0.02, "isotope": "2H", "quadrupole_coupling_size_MHz": 0.187, "highest_NQR_line_MHz": 0.141}, "H12": {"Vzz_1e21_V_per_m2": 2.69, "asymmetry": 0.06, "isotope": "2H", "quadrupole_coupling_size_MHz": 0.186, "highest_NQR_line_MHz": 0.142}, "H13": {"Vzz_1e21_V_per_m2": 2.71, "asymmetry": 0.04, "isotope": "2H", "quadrupole_coupling_size_MHz": 0.187, "highest_NQR_line_MHz": 0.142}, "H14": {"Vzz_1e21_V_per_m2": 2.84, "asymmetry": 0.06, "isotope": "2H", "quadrupole_coupling_size_MHz": 0.197, "highest_NQR_line_MHz": 0.15}, "H15": {"Vzz_1e21_V_per_m2": 2.85, "asymmetry": 0.06, "isotope": "2H", "quadrupole_coupling_size_MHz": 0.197, "highest_NQR_line_MHz": 0.151}, "H16": {"Vzz_1e21_V_per_m2": 2.89, "asymmetry": 0.06, "isotope": "2H", "quadrupole_coupling_size_MHz": 0.2, "highest_NQR_line_MHz": 0.153}, "H17": {"Vzz_1e21_V_per_m2": 2.7, "asymmetry": 0.06, "isotope": "2H", "quadrupole_coupling_size_MHz": 0.187, "highest_NQR_line_MHz": 0.143}, "O1": {"Vzz_1e21_V_per_m2": 17.9, "asymmetry": 0.96, "Vzz_axis": "at 30° to its shortest bond (to C)", "isotope": "17O", "quadrupole_coupling_size_MHz": 11.1, "highest_NQR_line_MHz": 2.95}, "O2": {"Vzz_1e21_V_per_m2": 17.8, "asymmetry": 0.97, "isotope": "17O", "quadrupole_coupling_size_MHz": 11.0, "highest_NQR_line_MHz": 2.92}, "O3": {"Vzz_1e21_V_per_m2": -19.1, "asymmetry": 0.76, "Vzz_axis": "at 88° to its shortest bond (to C)", "isotope": "17O", "quadrupole_coupling_size_MHz": 11.8, "highest_NQR_line_MHz": 3.26}, "O4": {"Vzz_1e21_V_per_m2": -19.7, "asymmetry": 0.89, "Vzz_axis": "at 89° to its shortest bond (to C)", "isotope": "17O", "quadrupole_coupling_size_MHz": 12.2, "highest_NQR_line_MHz": 3.28}}}, "ground_state": {"method": "r²SCAN+rVV10", "program": "dft", "energy_above_hull_meV_per_atom": 206, "magnetic_order": "none"}, "notes_on_the_results": {"notes": ["By Löwdin's projections, O1's p orbital along the axis of Vzz holds 1.25 electrons, and the two across it 1.75 each on average; O3's p orbital along the axis of Vzz holds 1.88 electrons, and the two across it 1.42 each on average; O4's p orbital along the axis of Vzz holds 1.89 electrons, and the two across it 1.42 each on average. These counts move charge from anions to cations, so they compare only between sites with like neighbours, and to about 0.03 electron. In our tests such counts followed large changes of a gradient, but not always those of about 10%.", "Where the asymmetry is near 1, Vzz's sign and axis say little.", "The remaining notes are on the crystal's structure and ground state.", "Its volume ends 6% smaller than in the measured structure from which it began. The calculation leaves out thermal and zero-point expansion."]}, "run_times": {"this_property": ["r²SCAN+rVV10 single point with electric field gradients (72 atoms, 100 k-points): 33 s on 16 vCPUs (AMD EPYC).", "r²SCAN+rVV10 single point (72 atoms, 100 k-points): 60 s on 16 vCPUs (AMD EPYC).", "Together these used 25 vCPU-minutes."]}}